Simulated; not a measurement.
{"formula": "Li2O", "space_group": "Pnma", "property": "core-level shift in X-ray photoemission", "of": {"line": "Li 1s", "reference": "lithium, in space group 229"}, "method": {"name": "r²SCAN without spin–orbit coupling, with a core electron taken out of one atom in a supercell of 96 atoms, and the valence electrons relaxed (ΔSCF). Our own script subtracts the reference crystal's result", "program": "VASP 6.6.1, with our DFT code and pydefect 0.10.1 for a charged supercell's images", "known_error": "In our tests on 16 lines of oxides with a gap, 11 shifts were 0.4 to 1.5 eV above the measured ones, by 1.1 on average, and the others, which were Ti's and those of the narrow-gap Bi₂O₂Se, were up to 0.8 below them."}, "notes": ["The hole leaves the supercell charged. The screening part includes a correction of +0.81 eV for its periodic images, with the electrons' permittivity of 2.8 to 2.9 that our DFT code gives in r²SCAN.", "Counted from the valence band's top, as the known error's measurements of such crystals are too, a shift tells as much of that top as of the atom's charge. Counted from the Fermi level, as most spectra are, the line would lie higher by up to that top's real distance from the conduction band. The top is r²SCAN's, whose error differs between kinds of state, so a small shift between two crystals with unlike tops may be the functional's.", "The sites of Li are numbered as the structure lists them, and a value without a site is the mean over its atoms.", "A positive shift is a higher binding energy than the reference's. The initial-state part is from the level's depth in the ground state, and the screening part is positive where the hole is screened less well than in the reference. Satellites, vibrations and surfaces are left out.", "The level's depth is from the crystal's own cell, and the screening part from two runs of the supercell with the same settings, with the hole and without. There the hole's atom is a species of its own, and the others may have softer PAW files.", "The reference was calculated at its measured structure.", "The remaining notes are on the crystal's structure and ground state.", "The gap in r²SCAN is typically 20 to 30% too narrow, by our tests."], "values": {"binding_energy_from_the_valence_band_top_eV": 53.0, "binding_energy_shift_eV": -1.7, "initial_state_part_eV": -3.93, "screening_part_eV": 2.23, "binding_energy_from_the_valence_band_top_by_site_eV": {"Li1": 53.48, "Li2": 52.52}, "binding_energy_shift_by_site_eV": {"Li1": -1.23, "Li2": -2.18}, "initial_state_part_by_site_eV": {"Li1": -3.49, "Li2": -4.37}, "screening_part_by_site_eV": {"Li1": 2.26, "Li2": 2.19}, "counted_from": "the valence band's top", "reference_counted_from": "the Fermi level"}, "structure": {"cell": {"a": 5.054, "b": 3.089, "c": 5.813}, "sites": [["Li", "4c", 0.011, 0.25, 0.159], ["Li", "4c", 0.141, 0.25, 0.5799], ["O", "4c", 0.2541, 0.25, 0.9005]], "relaxed_in": "r²SCAN", "starting_structure": "a calculated one from the Materials Cloud three-dimensional crystals database, as copied in the data set Massive Atomic Diversity"}, "ground_state": {"method": "r²SCAN", "program": "our DFT code", "energy_above_hull_meV_per_atom": 89, "magnetic_order": "none"}, "notes_on_the_results": {"notes": ["The remaining notes are on the crystal's structure and ground state.", "The crystal lies 89 meV per atom above another structure of this formula, a measured one (COD 4121514) in space group Fm-3m."]}, "run_times": {"this_property": ["Our DFT code, r²SCAN DFPT permittivity and Born charges with their ground state (12 atoms, 108 k-points, 108-point k-mesh for the density and further k-points of its own for the field's response): 3 s on 16 vCPUs (AMD EPYC).", "pydefect, image-charge correction: 1 s on 4 vCPUs (AMD EPYC).", "Its runs, timed or not, include those on its reference."]}}